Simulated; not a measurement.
{"material": "monolayer InSe on Td-MoTe₂", "family": "contacts to monolayer semiconductors", "design": {"channel": "InSe", "contact": "Td-MoTe2", "face": null}, "system": "monolayer InSe on Td-MoTe₂", "channel": "InSe", "contact": "Td-MoTe₂", "contact_structure": "Td, of 1T′ sheets", "contact_face": "(001)", "method": "One unstrained sheet on a slab of the contact, relaxed in r²SCAN+rVV10 by our DFT code, with 0.1 eV of Gaussian smearing, from a structure that the learned potential PET-MAD had chosen and relaxed. The free sheet's HSE06 band edges, with spin–orbit shifts from r²SCAN in VASP, are placed by the electrostatic potential at the sheet's innermost atoms. The values are the cells' weighted mean.", "check_against_measurements": {"summary": "Against published spectra of 18 monolayers on clean conductors (such as those of Bruix et al.), hole barriers were 0.20 eV off (root mean square, and 0.64 at worst), and the change from one channel to another 0.13 eV off, while three monolayer transistors' electron barriers (Xing et al. and Liu et al.) were 0.16 to 0.63 eV under the calculated ones. The change from one contact to another is much less sure: in those spectra it was 0.23 eV off, no better than predicting no change (0.20), and in devices, mostly of thicker flakes that were calculated as one sheet, it was 0.34 eV off against 0.42, a gain that rests on one laboratory's series, with only 5 of 14 large calculated changes measured at half their size or more. One more measured contact gave no result, as its relaxation didn't settle. A later comparison, with one spectrum each of MoSSe, WSSe, PtTe₂, phosphorene, arsenene and PbI₂ (such as that of Sakano et al.), was worse: their hole barriers were 0.38 eV off (0.73 for phosphorene), and a change of channel 0.41 eV, against 0.73 for predicting none. Beyond those, only the dichalcogenides of Mo and W, PtSe₂, InSe and GaSe were compared. The other properties, the metallic compounds and most of the other contacts weren't.", "properties": {"electron barrier": {"bar": "missed, with an error of 0.23 eV in a change of contact in spectra, against 0.20 for predicting no change, though it met the bar in devices and, over all the spectra, for a change of channel", "least_change_taken_as_resolved": "0.45 eV"}, "hole barrier": {"bar": "missed, with an error of 0.23 eV in a change of contact in spectra, against 0.20 for predicting no change, though it met the bar in devices and, over all the spectra, for a change of channel", "least_change_taken_as_resolved": "0.45 eV"}}, "failed": {"a barrier's change between two contacts, against spectra": "an error in a change of 0.23 eV, against a bar of 0.40 and 0.20 for predicting no change, though it beat that against devices"}}, "limits": "This is an ideal, clean and static contact to an undoped sheet, unlike a metal that is evaporated straight onto one. The free sheet's edges are moved rigidly, which leaves out the contact's screening of the gap and the mixing of their states. Barriers read from transistors can be far lower. Only pure Fe, Co and Ni have spin, and no charge density wave is looked for. The sheet can shift one thin slab's work function by up to about 0.3 eV.", "definitions": "The electron barrier is the sheet's conduction edge less the Fermi level, and the hole barrier the Fermi level less its valence edge. The spacing is between the two facing planes of atoms. The work of separation parts the two without letting either relax.", "free_sheet": {"structure": "GaSe type", "lattice_A": [4.007, 4.007], "ionisation_energy_eV": 6.473, "electron_affinity_eV": 4.061}, "values": {"electron_barrier_eV": 0.778, "hole_barrier_eV": 1.634, "work_function_of_slab_underside_eV": 4.815, "vacuum_level_change_on_adding_sheet_eV": 0.04, "rigid_work_of_separation_J_per_m2": 0.226, "spacing_between_outer_planes_A": 3.459}, "cells": [{"contact_thickness": "2 layers", "contact_strains": [0.0343, -0.0104], "area_A2": 180.78, "weight": 0.454, "values": {"electron_barrier_eV": 0.766, "hole_barrier_eV": 1.646, "work_function_of_slab_underside_eV": 4.81, "vacuum_level_change_on_adding_sheet_eV": 0.034, "rigid_work_of_separation_J_per_m2": 0.224, "spacing_between_outer_planes_A": 3.43}, "largest_force_eV_per_A": 0.031, "structure_from_learned_potential": {"cell_A": [[-4.007, 13.881, 0.0], [-10.018, -10.411, 0.0], [0.0, 0.0, 33.847]], "symbols": ["In", "In", "Se", "Se", "In", "In", "Se", "Se", "In", "In", "Se", "Se", "In", "In", "Se", "Se", "In", "In", "Se", "Se", "In", "In", "Se", "Se", "In", "In", "Se", "Se", "In", "In", "Se", "Se", "In", "In", "Se", "Se", "In", "In", "Se", "Se", "In", "In", "Se", "Se", "In", "In", "Se", "Se", "In", "In", "Se", "Se", "Te", "Te", "Te", "Te", "Te", "Te", "Te", "Te", "Te", "Te", "Te", "Te", "Te", "Te", "Te", "Te", "Mo", "Mo", "Mo", "Mo", "Mo", "Mo", "Mo", "Mo", "Mo", "Mo", "Mo", "Mo", "Mo", "Mo", "Mo", "Mo", "Te", "Te", "Te", "Te", "Te", "Te", "Te", "Te", "Te", "Te", "Te", "Te", "Te", "Te", "Te", "Te", "Te", "Te", "Te", "Te", "Te", "Te", "Te", "Te", "Te", "Te", "Te", "Te", "Te", "Te", "Te", "Te", "Mo", "Mo", "Mo", "Mo", "Mo", "Mo", "Mo", "Mo", "Mo", "Mo", "Mo", "Mo", "Mo", "Mo", "Mo", "Mo", "Te", "Te", "Te", "Te", "Te", "Te", "Te", "Te", "Te", "Te", "Te", "Te", "Te", "Te", "Te", "Te"], "positions_A": [[-9.449, -7.865, 25.495], [-9.438, -7.87, 22.684], [-9.478, -5.57, 26.823], [-9.443, -5.533, 21.435], [-11.461, -4.4, 25.515], [-11.458, -4.394, 22.714], [-11.468, -2.079, 26.791], [-11.462, -2.047, 21.484], [-13.485, -0.928, 25.518], [-13.505, -0.922, 22.721], [-13.469, 1.396, 26.782], [-13.483, 1.403, 21.458], [-7.472, -4.385, 25.58], [-7.486, -4.393, 22.793], [-7.462, -2.066, 26.847], [-7.468, -2.102, 21.471], [-9.454, -0.907, 25.539], [-9.448, -0.895, 22.74], [-9.472, 1.4, 26.834], [-9.444, 1.387, 21.403], [-11.455, 2.55, 25.508], [-11.448, 2.548, 22.701], [-11.484, 4.848, 26.823], [-11.441, 4.847, 21.394], [-5.449, -0.939, 25.543], [-5.442, -0.968, 22.743], [-5.442, 1.382, 26.819], [-5.419, 1.357, 21.485], [-7.457, 2.528, 25.542], [-7.447, 2.495, 22.746], [-7.438, 4.852, 26.811], [-7.428, 4.829, 21.516], [-9.468, 5.995, 25.559], [-9.469, 5.952, 22.772], [-9.452, 8.327, 26.812], [-9.494, 8.291, 21.557], [-1.464, -0.922, 25.518], [-1.474, -0.921, 22.72], [-1.436, 1.394, 26.793], [-1.458, 1.397, 21.441], [-3.449, 2.56, 25.539], [-3.437, 2.566, 22.745], [-3.443, 4.87, 26.824], [-3.44, 4.865, 21.423], [-5.44, 6.03, 25.534], [-5.421, 6.037, 22.734], [-5.451, 8.332, 26.836], [-5.461, 8.323, 21.39], [-7.442, 9.488, 25.529], [-7.437, 9.47, 22.727], [-7.45, 11.794, 26.831], [-7.465, 11.773, 21.419], [-4.669, -4.963, 18.191], [0.299, 0.211, 18.266], [-5.752, -1.598, 18.16], [-0.79, 3.574, 18.166], [-6.833, 1.804, 18.155], [-1.797, 6.943, 18.163], [-7.934, 5.244, 17.951], [-2.876, 10.392, 18.042], [-11.237, 6.331, 17.648], [-6.219, 11.501, 17.624], [-8.26, -4.228, 17.592], [-3.271, 0.973, 17.587], [-9.3, -0.84, 17.599], [-4.317, 4.383, 17.535], [-10.358, 2.588, 17.452], [-5.35, 7.784, 17.378], [-8.882, 7.138, 16.21], [-3.832, 12.296, 16.287], [-5.869, -3.505, 16.22], [-0.859, 1.669, 16.243], [-6.895, -0.102, 16.216], [-1.889, 5.083, 16.201], [-7.904, 3.146, 16.114], [-2.869, 8.352, 16.142], [-7.209, 9.461, 16.004], [-12.225, 4.263, 16.078], [-4.198, -1.195, 15.998], [-9.226, -6.39, 16.019], [-5.25, 2.241, 15.978], [-10.245, -2.967, 15.997], [-6.257, 5.49, 15.904], [-11.237, 0.272, 15.972], [-6.842, -5.65, 14.675], [-1.791, -0.48, 14.704], [-7.862, -2.261, 14.682], [-2.848, 2.919, 14.678], [-8.893, 1.072, 14.603], [-3.876, 6.289, 14.6], [-9.784, 4.805, 14.78], [-4.74, 10.007, 14.786], [-7.225, 7.383, 14.14], [-12.209, 2.178, 14.218], [-4.331, -3.047, 14.01], [-9.327, -8.262, 14.055], [-5.325, 0.326, 14.06], [-10.33, -4.87, 14.064], [-6.376, 3.695, 13.937], [-11.371, -1.492, 13.975], [-10.258, 6.437, 11.087], [-5.249, 11.643, 11.087], [-7.253, -3.973, 11.087], [-2.244, 1.232, 11.087], [-8.254, -0.503, 11.087], [-3.246, 4.702, 11.087], [-9.256, 2.967, 11.087], [-4.247, 8.173, 11.087], [-7.783, 9.032, 10.46], [-12.792, 3.826, 10.46], [-4.778, -1.379, 10.46], [-9.786, -6.585, 10.46], [-5.779, 2.091, 10.46], [-10.788, -3.114, 10.46], [-6.781, 5.561, 10.46], [-11.79, 0.356, 10.46], [-6.137, -5.531, 9.148], [-1.128, -0.326, 9.148], [-7.139, -2.061, 9.148], [-2.13, 3.145, 9.148], [-8.14, 1.41, 9.148], [-3.131, 6.615, 9.148], [-9.142, 4.88, 9.148], [-4.133, 10.085, 9.148], [-7.798, -7.89, 8.937], [-2.79, -2.685, 8.937], [-8.8, -4.42, 8.937], [-3.791, 0.785, 8.937], [-9.802, -0.95, 8.937], [-4.793, 4.256, 8.937], [-10.804, 2.52, 8.937], [-5.795, 7.726, 8.937], [-8.154, 7.045, 7.581], [-13.163, 1.839, 7.581], [-5.149, -3.366, 7.581], [-10.158, -8.572, 7.581], [-6.151, 0.104, 7.581], [-11.16, -5.101, 7.581], [-7.152, 3.574, 7.581], [-12.161, -1.631, 7.581], [-7.693, -5.98, 7.0], [-2.684, -0.775, 7.0], [-8.695, -2.51, 7.0], [-3.686, 2.696, 7.0], [-9.696, 0.96, 7.0], [-4.688, 6.166, 7.0], [-10.698, 4.431, 7.0], [-5.689, 9.636, 7.0]]}, "structure_after_dft": {"cell_A": [[-4.007, 13.881, 0.0], [-10.018, -10.411, 0.0], [0.0, 0.0, 33.847]], "symbols": ["In", "In", "Se", "Se", "In", "In", "Se", "Se", "In", "In", "Se", "Se", "In", "In", "Se", "Se", "In", "In", "Se", "Se", "In", "In", "Se", "Se", "In", "In", "Se", "Se", "In", "In", "Se", "Se", "In", "In", "Se", "Se", "In", "In", "Se", "Se", "In", "In", "Se", "Se", "In", "In", "Se", "Se", "In", "In", "Se", "Se", "Te", "Te", "Te", "Te", "Te", "Te", "Te", "Te", "Te", "Te", "Te", "Te", "Te", "Te", "Te", "Te", "Mo", "Mo", "Mo", "Mo", "Mo", "Mo", "Mo", "Mo", "Mo", "Mo", "Mo", "Mo", "Mo", "Mo", "Mo", "Mo", "Te", "Te", "Te", "Te", "Te", "Te", "Te", "Te", "Te", "Te", "Te", "Te", "Te", "Te", "Te", "Te", "Te", "Te", "Te", "Te", "Te", "Te", "Te", "Te", "Te", "Te", "Te", "Te", "Te", "Te", "Te", "Te", "Mo", "Mo", "Mo", "Mo", "Mo", "Mo", "Mo", "Mo", "Mo", "Mo", "Mo", "Mo", "Mo", "Mo", "Mo", "Mo", "Te", "Te", "Te", "Te", "Te", "Te", "Te", "Te", "Te", "Te", "Te", "Te", "Te", "Te", "Te", "Te"], "positions_A": [[-9.455, -7.873, 25.516], [-9.451, -7.872, 22.719], [-9.474, -5.571, 26.819], [-9.451, -5.54, 21.467], [-11.466, -4.404, 25.534], [-11.466, -4.398, 22.744], [-11.469, -2.088, 26.808], [-11.466, -2.053, 21.517], [-13.485, -0.931, 25.551], [-13.497, -0.922, 22.768], [-13.474, 1.396, 26.797], [-13.486, 1.402, 21.511], [-7.471, -4.388, 25.577], [-7.486, -4.386, 22.799], [-7.462, -2.073, 26.847], [-7.478, -2.09, 21.49], [-9.458, -0.912, 25.561], [-9.455, -0.899, 22.776], [-9.478, 1.39, 26.854], [-9.452, 1.386, 21.448], [-11.456, 2.546, 25.535], [-11.447, 2.552, 22.741], [-11.49, 4.845, 26.838], [-11.45, 4.851, 21.439], [-5.454, -0.943, 25.552], [-5.45, -0.96, 22.763], [-5.436, 1.376, 26.822], [-5.435, 1.366, 21.51], [-7.463, 2.516, 25.574], [-7.457, 2.488, 22.793], [-7.444, 4.848, 26.818], [-7.443, 4.831, 21.589], [-9.477, 5.998, 25.585], [-9.487, 5.977, 22.81], [-9.46, 8.33, 26.826], [-9.485, 8.303, 21.57], [-1.467, -0.922, 25.539], [-1.482, -0.914, 22.754], [-1.442, 1.394, 26.804], [-1.459, 1.392, 21.458], [-3.448, 2.556, 25.541], [-3.44, 2.566, 22.754], [-3.441, 4.858, 26.835], [-3.448, 4.868, 21.447], [-5.437, 6.024, 25.561], [-5.418, 6.033, 22.776], [-5.457, 8.328, 26.851], [-5.461, 8.326, 21.454], [-7.448, 9.483, 25.555], [-7.444, 9.482, 22.766], [-7.457, 11.793, 26.836], [-7.466, 11.779, 21.455], [-4.761, -5.13, 18.026], [0.222, 0.064, 18.087], [-5.774, -1.665, 18.066], [-0.801, 3.531, 18.079], [-6.822, 1.813, 18.055], [-1.8, 6.977, 18.069], [-7.814, 5.29, 18.016], [-2.784, 10.449, 18.074], [-11.259, 6.168, 17.48], [-6.252, 11.342, 17.476], [-8.253, -4.259, 17.497], [-3.26, 0.939, 17.494], [-9.261, -0.799, 17.504], [-4.274, 4.41, 17.465], [-10.265, 2.685, 17.488], [-5.263, 7.871, 17.441], [-8.889, 6.855, 16.099], [-3.863, 12.04, 16.159], [-5.876, -3.56, 16.13], [-0.869, 1.63, 16.157], [-6.878, -0.109, 16.147], [-1.875, 5.09, 16.138], [-7.889, 3.367, 16.117], [-2.864, 8.554, 16.14], [-7.22, 9.199, 15.879], [-12.24, 3.997, 15.933], [-4.215, -1.22, 15.916], [-9.24, -6.411, 15.931], [-5.232, 2.247, 15.914], [-10.232, -2.961, 15.932], [-6.233, 5.722, 15.879], [-11.23, 0.508, 15.934], [-6.863, -5.72, 14.604], [-1.825, -0.529, 14.624], [-7.854, -2.26, 14.615], [-2.84, 2.93, 14.615], [-8.856, 1.196, 14.614], [-3.833, 6.406, 14.596], [-9.866, 4.678, 14.6], [-4.819, 9.888, 14.609], [-7.314, 7.294, 13.95], [-12.317, 2.085, 14.01], [-4.313, -3.111, 13.971], [-9.322, -8.321, 14.006], [-5.314, 0.341, 13.991], [-10.32, -4.855, 13.996], [-6.313, 3.804, 13.969], [-11.31, -1.389, 14.001], [-10.258, 6.437, 11.126], [-5.249, 11.643, 11.126], [-7.253, -3.973, 11.126], [-2.244, 1.232, 11.126], [-8.254, -0.503, 11.126], [-3.246, 4.702, 11.126], [-9.256, 2.967, 11.126], [-4.247, 8.173, 11.126], [-7.783, 9.032, 10.506], [-12.792, 3.826, 10.506], [-4.778, -1.379, 10.506], [-9.786, -6.585, 10.506], [-5.779, 2.091, 10.506], [-10.788, -3.114, 10.506], [-6.781, 5.561, 10.506], [-11.79, 0.356, 10.506], [-6.137, -5.531, 9.202], [-1.128, -0.326, 9.202], [-7.139, -2.061, 9.202], [-2.13, 3.145, 9.202], [-8.14, 1.41, 9.202], [-3.131, 6.615, 9.202], [-9.142, 4.88, 9.202], [-4.133, 10.085, 9.202], [-7.798, -7.89, 8.975], [-2.79, -2.685, 8.975], [-8.8, -4.42, 8.975], [-3.791, 0.785, 8.975], [-9.802, -0.95, 8.975], [-4.793, 4.256, 8.975], [-10.804, 2.52, 8.975], [-5.795, 7.726, 8.975], [-8.154, 7.045, 7.635], [-13.163, 1.839, 7.635], [-5.149, -3.366, 7.635], [-10.158, -8.572, 7.635], [-6.151, 0.104, 7.635], [-11.16, -5.101, 7.635], [-7.152, 3.574, 7.635], [-12.161, -1.631, 7.635], [-7.693, -5.98, 7.052], [-2.684, -0.775, 7.052], [-8.695, -2.51, 7.052], [-3.686, 2.696, 7.052], [-9.696, 0.96, 7.052], [-4.688, 6.166, 7.052], [-10.698, 4.431, 7.052], [-5.689, 9.636, 7.052]]}}, {"contact_thickness": "2 layers", "contact_strains": [0.0119, -0.0318], "area_A2": 194.68, "weight": 0.546, "values": {"electron_barrier_eV": 0.787, "hole_barrier_eV": 1.625, "work_function_of_slab_underside_eV": 4.819, "vacuum_level_change_on_adding_sheet_eV": 0.045, "rigid_work_of_separation_J_per_m2": 0.227, "spacing_between_outer_planes_A": 3.483}, "largest_force_eV_per_A": 0.099, "structure_from_learned_potential": {"cell_A": [[-2.004, 10.411, 0.0], [-18.032, -3.47, 0.0], [0.0, 0.0, 34.332]], "symbols": ["In", "In", "Se", "Se", "In", "In", "Se", "Se", "In", "In", "Se", "Se", "In", "In", "Se", "Se", "In", "In", "Se", "Se", "In", "In", "Se", "Se", "In", "In", "Se", "Se", "In", "In", "Se", "Se", "In", "In", "Se", "Se", "In", "In", "Se", "Se", "In", "In", "Se", "Se", "In", "In", "Se", "Se", "In", "In", "Se", "Se", "In", "In", "Se", "Se", "Te", "Te", "Te", "Te", "Te", "Te", "Te", "Te", "Te", "Te", "Te", "Te", "Te", "Te", "Te", "Te", "Te", "Te", "Mo", "Mo", "Mo", "Mo", "Mo", "Mo", "Mo", "Mo", "Mo", "Mo", "Mo", "Mo", "Mo", "Mo", "Mo", "Mo", "Mo", "Mo", "Te", "Te", "Te", "Te", "Te", "Te", "Te", "Te", "Te", "Te", "Te", "Te", "Te", "Te", "Te", "Te", "Te", "Te", "Te", "Te", "Te", "Te", "Te", "Te", "Te", "Te", "Te", "Te", "Te", "Te", "Te", "Te", "Te", "Te", "Te", "Te", "Mo", "Mo", "Mo", "Mo", "Mo", "Mo", "Mo", "Mo", "Mo", "Mo", "Mo", "Mo", "Mo", "Mo", "Mo", "Mo", "Mo", "Mo", "Te", "Te", "Te", "Te", "Te", "Te", "Te", "Te", "Te", "Te", "Te", "Te", "Te", "Te", "Te", "Te", "Te", "Te"], "positions_A": [[-18.251, 8.784, 26.026], [-18.233, 8.793, 23.232], [-18.286, 11.092, 27.318], [-18.251, 11.069, 21.881], [-20.262, 12.236, 25.974], [-20.254, 12.234, 23.167], [-20.285, 14.541, 27.283], [-20.244, 14.573, 21.924], [-14.255, 8.749, 26.024], [-14.249, 8.712, 23.229], [-14.248, 11.081, 27.28], [-14.238, 11.052, 22.008], [-16.278, 12.231, 26.028], [-16.279, 12.199, 23.239], [-16.254, 14.559, 27.287], [-16.282, 14.524, 21.995], [-18.276, 15.725, 26.04], [-18.274, 15.724, 23.25], [-18.268, 18.033, 27.332], [-18.268, 18.013, 21.922], [-10.264, 8.777, 25.982], [-10.266, 8.769, 23.18], [-10.239, 11.084, 27.276], [-10.259, 11.078, 21.88], [-12.243, 12.253, 26.01], [-12.223, 12.252, 23.214], [-12.25, 14.558, 27.302], [-12.262, 14.541, 21.878], [-14.245, 15.712, 26.001], [-14.241, 15.694, 23.201], [-14.243, 18.019, 27.3], [-14.263, 18.0, 21.896], [-6.236, 8.774, 25.962], [-6.23, 8.777, 23.159], [-6.256, 11.075, 27.27], [-6.245, 11.083, 21.856], [-8.246, 12.231, 25.963], [-8.245, 12.224, 23.16], [-8.246, 14.545, 27.252], [-8.247, 14.557, 21.905], [-10.261, 15.701, 25.984], [-10.267, 15.685, 23.189], [-10.248, 18.029, 27.241], [-10.258, 18.008, 21.928], [-2.244, 8.757, 25.983], [-2.244, 8.756, 23.188], [-2.25, 11.083, 27.251], [-2.232, 11.12, 21.996], [-4.266, 12.249, 25.99], [-4.282, 12.262, 23.197], [-4.247, 14.567, 27.26], [-4.256, 14.573, 21.903], [-6.251, 15.722, 25.974], [-6.252, 15.74, 23.173], [-6.256, 18.026, 27.273], [-6.234, 18.036, 21.854], [-13.544, 4.615, 18.486], [-7.59, 5.744, 18.583], [-1.594, 6.883, 18.548], [-12.969, 1.133, 18.529], [-6.9, 2.276, 18.56], [-0.869, 3.418, 18.535], [-12.268, -2.337, 18.554], [-6.251, -1.179, 18.575], [-0.206, -0.062, 18.491], [-10.945, 6.919, 17.999], [-4.929, 8.069, 17.974], [-16.942, 5.72, 17.978], [-10.278, 3.406, 17.984], [-4.254, 4.588, 18.012], [-16.282, 2.299, 17.977], [-9.624, -0.026, 18.007], [-3.572, 1.108, 17.969], [-15.611, -1.192, 17.969], [-13.32, 6.494, 16.547], [-7.323, 7.598, 16.605], [-19.317, 5.233, 16.545], [-12.641, 2.94, 16.537], [-6.643, 4.138, 16.595], [-18.663, 1.818, 16.566], [-11.998, -0.494, 16.577], [-5.968, 0.647, 16.582], [-17.989, -1.649, 16.54], [-15.137, 4.285, 16.334], [-9.147, 5.433, 16.391], [-3.142, 6.597, 16.358], [-14.504, 0.848, 16.341], [-8.467, 1.964, 16.374], [-2.461, 3.127, 16.366], [-13.82, -2.68, 16.363], [-7.819, -1.466, 16.387], [-1.782, -0.351, 16.33], [-11.52, 4.992, 14.965], [-5.534, 6.146, 14.981], [-17.525, 3.809, 14.942], [-10.845, 1.501, 14.956], [-4.853, 2.673, 14.981], [-16.877, 0.368, 14.939], [-10.188, -1.926, 14.958], [-4.188, -0.812, 14.975], [-16.199, -3.133, 14.95], [-14.883, 6.14, 14.37], [-8.891, 7.303, 14.428], [-2.865, 8.438, 14.366], [-14.211, 2.677, 14.352], [-8.207, 3.827, 14.411], [-2.208, 4.978, 14.39], [-13.562, -0.806, 14.399], [-7.532, 0.362, 14.395], [-1.541, 1.514, 14.372], [-11.948, 6.698, 11.154], [-5.938, 7.854, 11.154], [-17.959, 5.541, 11.154], [-11.28, 3.227, 11.154], [-5.27, 4.384, 11.154], [-17.291, 2.071, 11.154], [-10.612, -0.243, 11.154], [-4.602, 0.914, 11.154], [-16.623, -1.4, 11.154], [-14.59, 4.39, 10.576], [-8.58, 5.546, 10.576], [-2.569, 6.703, 10.576], [-13.922, 0.919, 10.576], [-7.912, 2.076, 10.576], [-1.901, 3.233, 10.576], [-13.255, -2.551, 10.576], [-7.244, -1.394, 10.576], [-1.233, -0.237, 10.576], [-12.229, 4.844, 9.179], [-6.218, 6.001, 9.179], [-18.24, 3.687, 9.179], [-11.561, 1.374, 9.179], [-5.551, 2.531, 9.179], [-17.572, 0.217, 9.179], [-10.894, -2.096, 9.179], [-4.883, -0.94, 9.179], [-16.904, -3.253, 9.179], [-10.401, 6.995, 8.969], [-4.39, 8.152, 8.969], [-16.411, 5.839, 8.969], [-9.733, 3.525, 8.969], [-3.722, 4.682, 8.969], [-15.744, 2.368, 8.969], [-9.065, 0.055, 8.969], [-3.054, 1.212, 8.969], [-15.076, -1.102, 8.969], [-14.052, 6.293, 7.551], [-8.041, 7.45, 7.551], [-2.03, 8.606, 7.551], [-13.384, 2.822, 7.551], [-7.373, 3.979, 7.551], [-1.363, 5.136, 7.551], [-12.716, -0.648, 7.551], [-6.706, 0.509, 7.551], [-0.695, 1.666, 7.551], [-10.673, 5.144, 7.0], [-4.662, 6.3, 7.0], [-16.684, 3.987, 7.0], [-10.005, 1.673, 7.0], [-3.994, 2.83, 7.0], [-16.016, 0.516, 7.0], [-9.337, -1.797, 7.0], [-3.327, -0.64, 7.0], [-15.348, -2.954, 7.0]]}, "structure_after_dft": {"cell_A": [[-2.004, 10.411, 0.0], [-18.032, -3.47, 0.0], [0.0, 0.0, 34.332]], "symbols": ["In", "In", "Se", "Se", "In", "In", "Se", "Se", "In", "In", "Se", "Se", "In", "In", "Se", "Se", "In", "In", "Se", "Se", "In", "In", "Se", "Se", "In", "In", "Se", "Se", "In", "In", "Se", "Se", "In", "In", "Se", "Se", "In", "In", "Se", "Se", "In", "In", "Se", "Se", "In", "In", "Se", "Se", "In", "In", "Se", "Se", "In", "In", "Se", "Se", "Te", "Te", "Te", "Te", "Te", "Te", "Te", "Te", "Te", "Te", "Te", "Te", "Te", "Te", "Te", "Te", "Te", "Te", "Mo", "Mo", "Mo", "Mo", "Mo", "Mo", "Mo", "Mo", "Mo", "Mo", "Mo", "Mo", "Mo", "Mo", "Mo", "Mo", "Mo", "Mo", "Te", "Te", "Te", "Te", "Te", "Te", "Te", "Te", "Te", "Te", "Te", "Te", "Te", "Te", "Te", "Te", "Te", "Te", "Te", "Te", "Te", "Te", "Te", "Te", "Te", "Te", "Te", "Te", "Te", "Te", "Te", "Te", "Te", "Te", "Te", "Te", "Mo", "Mo", "Mo", "Mo", "Mo", "Mo", "Mo", "Mo", "Mo", "Mo", "Mo", "Mo", "Mo", "Mo", "Mo", "Mo", "Mo", "Mo", "Te", "Te", "Te", "Te", "Te", "Te", "Te", "Te", "Te", "Te", "Te", "Te", "Te", "Te", "Te", "Te", "Te", "Te"], "positions_A": [[-18.25, 8.786, 25.993], [-18.236, 8.798, 23.208], [-18.283, 11.089, 27.285], [-18.258, 11.079, 21.871], [-20.262, 12.239, 25.96], [-20.255, 12.239, 23.166], [-20.281, 14.547, 27.252], [-20.251, 14.572, 21.915], [-14.257, 8.742, 25.989], [-14.254, 8.716, 23.203], [-14.245, 11.073, 27.236], [-14.248, 11.054, 21.982], [-16.276, 12.224, 25.999], [-16.282, 12.206, 23.219], [-16.255, 14.554, 27.246], [-16.28, 14.534, 21.983], [-18.274, 15.724, 26.006], [-18.278, 15.732, 23.225], [-18.268, 18.03, 27.291], [-18.274, 18.018, 21.9], [-10.261, 8.766, 25.948], [-10.267, 8.765, 23.16], [-10.239, 11.075, 27.231], [-10.258, 11.074, 21.871], [-12.241, 12.245, 25.97], [-12.229, 12.248, 23.186], [-12.246, 14.549, 27.259], [-12.262, 14.54, 21.864], [-14.243, 15.706, 25.974], [-14.236, 15.699, 23.186], [-14.243, 18.015, 27.258], [-14.263, 17.999, 21.88], [-6.237, 8.775, 25.937], [-6.232, 8.781, 23.147], [-6.257, 11.076, 27.236], [-6.243, 11.087, 21.852], [-8.246, 12.232, 25.937], [-8.247, 12.227, 23.146], [-8.248, 14.543, 27.22], [-8.24, 14.555, 21.887], [-10.257, 15.693, 25.95], [-10.262, 15.684, 23.164], [-10.247, 18.02, 27.2], [-10.254, 18.008, 21.911], [-2.244, 8.761, 25.966], [-2.246, 8.76, 23.181], [-2.247, 11.088, 27.218], [-2.235, 11.116, 21.982], [-4.265, 12.25, 25.966], [-4.281, 12.264, 23.184], [-4.248, 14.568, 27.23], [-4.255, 14.577, 21.904], [-6.253, 15.724, 25.956], [-6.256, 15.741, 23.171], [-6.258, 18.03, 27.243], [-6.238, 18.035, 21.856], [-13.563, 4.596, 18.396], [-7.57, 5.739, 18.439], [-1.57, 6.891, 18.419], [-12.941, 1.127, 18.406], [-6.905, 2.268, 18.45], [-0.869, 3.417, 18.417], [-12.251, -2.348, 18.417], [-6.238, -1.179, 18.447], [-0.221, -0.062, 18.404], [-10.949, 6.893, 17.854], [-4.938, 8.055, 17.848], [-16.957, 5.729, 17.844], [-10.29, 3.414, 17.852], [-4.263, 4.572, 17.865], [-16.287, 2.272, 17.842], [-9.625, -0.042, 17.867], [-3.59, 1.109, 17.852], [-15.622, -1.211, 17.847], [-13.328, 6.449, 16.458], [-7.33, 7.605, 16.495], [-19.339, 5.265, 16.458], [-12.658, 2.958, 16.452], [-6.646, 4.1, 16.49], [-18.673, 1.805, 16.469], [-11.999, -0.497, 16.468], [-5.981, 0.663, 16.486], [-17.999, -1.678, 16.46], [-15.151, 4.289, 16.236], [-9.139, 5.427, 16.265], [-3.14, 6.59, 16.251], [-14.494, 0.81, 16.235], [-8.479, 1.972, 16.266], [-2.462, 3.122, 16.254], [-13.822, -2.66, 16.244], [-7.812, -1.485, 16.272], [-1.798, -0.346, 16.24], [-11.517, 4.986, 14.89], [-5.531, 6.136, 14.911], [-17.536, 3.818, 14.882], [-10.852, 1.513, 14.884], [-4.846, 2.668, 14.896], [-16.876, 0.349, 14.88], [-10.185, -1.946, 14.892], [-4.19, -0.803, 14.9], [-16.199, -3.124, 14.877], [-14.896, 6.137, 14.281], [-8.895, 7.29, 14.32], [-2.887, 8.434, 14.286], [-14.233, 2.662, 14.279], [-8.214, 3.818, 14.305], [-2.217, 4.97, 14.295], [-13.56, -0.813, 14.284], [-7.55, 0.353, 14.31], [-1.546, 1.505, 14.286], [-11.948, 6.698, 11.269], [-5.938, 7.854, 11.269], [-17.959, 5.541, 11.269], [-11.28, 3.227, 11.269], [-5.27, 4.384, 11.269], [-17.291, 2.071, 11.269], [-10.612, -0.243, 11.269], [-4.602, 0.914, 11.269], [-16.623, -1.4, 11.269], [-14.59, 4.39, 10.671], [-8.58, 5.546, 10.671], [-2.569, 6.703, 10.671], [-13.922, 0.919, 10.671], [-7.912, 2.076, 10.671], [-1.901, 3.233, 10.671], [-13.255, -2.551, 10.671], [-7.244, -1.394, 10.671], [-1.233, -0.237, 10.671], [-12.229, 4.844, 9.313], [-6.218, 6.001, 9.313], [-18.24, 3.687, 9.313], [-11.561, 1.374, 9.313], [-5.551, 2.531, 9.313], [-17.572, 0.217, 9.313], [-10.894, -2.096, 9.313], [-4.883, -0.94, 9.313], [-16.904, -3.253, 9.313], [-10.401, 6.995, 9.088], [-4.39, 8.152, 9.088], [-16.411, 5.839, 9.088], [-9.733, 3.525, 9.088], [-3.722, 4.682, 9.088], [-15.744, 2.368, 9.088], [-9.065, 0.055, 9.088], [-3.054, 1.212, 9.088], [-15.076, -1.102, 9.088], [-14.052, 6.293, 7.714], [-8.041, 7.45, 7.714], [-2.03, 8.606, 7.714], [-13.384, 2.822, 7.714], [-7.373, 3.979, 7.714], [-1.363, 5.136, 7.714], [-12.716, -0.648, 7.714], [-6.706, 0.509, 7.714], [-0.695, 1.666, 7.714], [-10.673, 5.144, 7.137], [-4.662, 6.3, 7.137], [-16.684, 3.987, 7.137], [-10.005, 1.673, 7.137], [-3.994, 2.83, 7.137], [-16.016, 0.516, 7.137], [-9.337, -1.797, 7.137], [-3.327, -0.64, 7.137], [-15.348, -2.954, 7.137]]}}], "run_times": ["starting structure from the learned potential PET-MAD, 2 runs (148 to 164 atoms): 82 to 178 s each on 16 vCPUs (AMD EPYC).", "r²SCAN+rVV10 relaxation in our DFT code, 2 runs (148 to 164 atoms): 3,522 to 5,722 s each on 60 vCPUs (AMD EPYC).", "r²SCAN+rVV10 single point in our DFT code, 2 runs (148 to 164 atoms): 314 to 383 s each on 60 vCPUs (AMD EPYC).", "r²SCAN+rVV10 single points on the whole and its two parts in our DFT code (148 atoms): 1,077 s on 60 vCPUs (AMD EPYC).", "r²SCAN+rVV10 single points on the whole and its two parts in our DFT code (164 atoms): 400 s on 60 vCPUs (AMD EPYC)."]}